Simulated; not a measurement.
{"property": "migration barrier of a dopant or an impurity", "host": "C", "host_structure": "diamond-cubic", "guest": "F", "defect": "interstitial F", "charge": 1, "unpaired_electrons": 0, "choice_of_charge": "A rough first look in r²SCAN tried the charges +1 and −1. This one was taken as the lowest of those over part of the gap. It needn't be the stable one at a given Fermi level.", "definition": "The highest point of the lowest path that was found on which the guest can travel without end in at least one direction, counted from the defect's lowest form (a form is a relaxed local minimum), at a fixed charge and spin. As for diffusion in equilibrium, the path needn't pass through that form, though a guest that starts there has to get out of it first. The guest may take a host atom's site while that atom stays beside it (within 3.3 Å for the lowest form, unless the path has a lower one, and about 4.7 Å on the way, or 0.3 Å more in the larger cell). It leaves out the energy to form the defect, and any trapping at others.", "method": "Plane-wave PAW DFT in our DFT code, on the host's r²SCAN lattice, with the supercell fixed and all atoms free. Forms were relaxed from many starts and joined by climbing-image elastic bands, in r²SCAN at 420 eV, in 128 sites with one mean-value k-point. The search then went on from its low forms and hops in 432 sites with the Γ point. In all it took 119 relaxations and 129 bands in r²SCAN. r²SCAN's barrier is from single points on the deciding structures, at 520 eV with one mean-value k-point. This spin's search had no spin polarisation, but single points showed that the saddle that is highest as a closed shell is lower once opposite spins may part. So the path's hops were relaxed again with spin polarisation and no net moment (broken symmetry), from the highest down, until the one that sets the barrier had been. Each kept its ends fixed, and began from the triplet's moments with those on one side reversed. Such a state mixes the singlet with higher spins, and the barrier has no spin projection. The HSE06 runs that are listed aren't used. A charged cell has a uniform background, and no correction, which would nearly cancel in a barrier. There is no zero-point, thermal, spin–orbit or added dispersion term.", "known_errors": "Against measured barriers of interstitials, r²SCAN missed 13 in covalent semiconductors, mostly silicon, by 0.11 eV on average (at worst 0.75 too low); 5 of H, Li and He in TiO₂, SnO₂ and In₂O₃ by 0.42 eV on average (at worst 1.15 too low); and 10 loosely measured ones, most in nitrides, by 0.43 eV on average (at worst 1.15 too low). HSE06 did about as well. None was of a halogen or in HfO₂, ZrO₂ or Al₂O₃, and a measured barrier can include trapping or be along a harder direction. The search can miss a lower form or path. A second one, with other random starts and twice the effort, moved 3 of 97 barriers by over 0.1 eV. VASP, on the same structures, came within 0.02 eV of 18 r²SCAN barriers of closed-shell defects in hosts with a gap, on average, and 0.11 at worst. None of those checks was of a broken-symmetry barrier, which needn't be nearer the truth than the closed shell's.", "doubts": ["Some of these results are doubtful; see the notes after them."], "migration_barrier_eV": {"r2SCAN": 3.35, "HSE06": null}, "r2SCAN_barrier_is_for_travel": "at least along [0 1 0], and perhaps in more directions, which were calculated only with closed shells", "why_null": {"HSE06": "HSE06 was run only as a closed shell, which in r²SCAN isn't the lowest electronic state at one or more of this path's saddles."}, "directions": null, "path": {"about": "Structures and energies here are r²SCAN's as relaxed, before the final single points, and energies count from form A. A letter stands for all of a form's copies by symmetry, and a hop may be taken either way. Up to five of the lowest forms are listed, with those on the path. Other atoms than those named may lie well off their sites. A hop with an expectation of S² was relaxed with spin polarisation, but for its ends, which keep the closed shell's structures, so that their energies are upper bounds. The forms and any other hops are closed shells. Apart from form A they may be too high for that reason, and so can't be ranked against the spin-polarised hops. The record's other entries that were calculated only with closed shells, such as its directions, are null.", "forms": {"A": {"r2SCAN_energy_eV": 0.0, "is": "F 0.9 Å from a site of C. Nearest to the guest are 2 C at 1.33 Å and 2 C at 1.91 Å."}}, "hops": [{"hop": 1, "between": ["A", "A"], "largest_moves": "F by 0.4 Å", "r2SCAN_energies_along_it_eV": [0.0, 0.0, 0.0, 0.0, 0.0]}, {"hop": 2, "between": ["A", "A"], "largest_moves": "F by 0.9 Å and C by 0.8 Å", "r2SCAN_energies_along_it_eV": [0.0, 0.15, 1.6, 3.31, 1.65, 0.14, 0.0], "is_the_highest": true, "its_moments_or_occupations_change_on_the_way": true, "expectation_of_S_squared_at_its_saddle": 1.02}], "a_sequence_of_hops_that_repeats": [1, 2], "at_the_highest_saddle": "Nearest to the guest are 1 C at 1.30 Å and 2 C at 1.67 Å."}, "r2SCAN_as_relaxed_by_sites_in_the_supercell_eV": {"432": 3.31}, "structures": {"about": "The cells are the host's r²SCAN ones. The atoms are those within 4.5 Å of the guest, in Å from it, as r²SCAN relaxed them. The saddle needn't lie beside the lowest form.", "space_group": "Fd-3m (227)", "conventional_cell_ang": [[3.56, 0.0, 0.0], [0.0, 3.56, 0.0], [0.0, 0.0, 3.56]], "supercell_ang": [[0.0, 10.68, 10.68], [10.68, 0.0, 10.68], [10.68, 10.68, 0.0]], "lowest_form": ["F 0.00 0.00 0.00", "C -1.02 0.73 -0.44", "C 0.44 -0.74 1.02", "C 0.08 1.48 -1.20", "C 1.20 -1.49 -0.09", "C 1.15 0.38 1.72", "C -1.72 -0.39 -1.15", "C 1.03 0.46 -1.96", "C 1.96 -0.47 -1.03", "C -1.68 1.40 0.69", "C -0.69 -1.40 1.68", "C 1.94 1.30 0.72", "C -0.72 -1.30 -1.94", "C 1.02 2.23 -0.19", "C 0.19 -2.24 -1.02", "C -0.72 2.22 1.59", "C -1.59 -2.22 0.72", "C 0.18 1.30 2.51", "C -2.51 -1.31 -0.18", "C 2.84 0.43 -0.16", "C 0.16 -0.43 -2.85", "C -1.59 -0.45 2.50", "C -2.50 0.44 1.59", "C -0.76 2.32 -2.05", "C 2.05 -2.33 0.76", "C 0.16 3.12 0.71", "C -0.71 -3.13 -0.16", "C 2.02 -0.48 2.58", "C -2.58 0.47 -2.03", "C -2.56 2.28 -0.20", "C 0.20 -2.29 2.56", "C -0.72 0.43 3.40", "C -3.40 -0.44 0.71", "C 2.89 -1.37 1.64", "C -1.64 1.37 -2.89", "C 1.94 1.34 -2.84", "C 2.84 -1.34 -1.94", "C -1.64 3.16 -1.10", "C 1.09 -3.17 1.64", "C 1.94 3.11 -1.07", "C 1.06 -3.12 -1.94", "C 3.74 -0.46 0.73", "C -0.73 0.46 -3.75", "C 1.09 -1.36 3.43", "C -3.43 1.36 -1.09", "C 2.83 2.21 1.61", "C -1.61 -2.22 -2.83", "C -0.73 4.02 -0.18", "C 2.83 2.22 -1.95", "C 0.18 -4.02 0.73", "C 3.73 1.33 -1.06", "C 1.95 -2.22 -2.84", "C 1.06 -1.33 -3.73", "C 1.06 2.21 3.39", "C -3.39 -2.22 -1.06", "C 0.16 3.16 -2.89", "C 2.89 -3.17 -0.16", "C -1.61 3.11 2.49", "C -2.50 -3.11 1.61", "C 0.18 -0.46 4.29", "C -4.29 0.45 -0.18", "C -3.39 1.33 2.49", "C -2.50 -1.34 3.39", "C 1.94 3.11 2.49", "C 1.05 4.00 1.60", "C -2.50 -3.11 -1.95", "C -1.61 -4.01 -1.06", "C 1.05 2.23 -3.74", "C 3.74 -2.24 -1.06", "C 2.88 0.43 3.42", "C -3.43 -0.44 -2.88"], "highest_saddle": ["F 0.00 0.00 0.00", "C -1.30 0.00 0.00", "C 0.37 -1.15 1.15", "C 0.37 1.15 -1.15", "C 1.09 -0.05 1.85", "C 1.09 1.85 -0.05", "C 1.09 -1.85 0.05", "C 1.09 0.05 -1.85", "C -1.80 0.93 0.93", "C -1.80 -0.93 -0.93", "C 1.94 -0.88 -0.88", "C 1.94 0.88 0.88", "C -0.76 1.75 1.75", "C -0.76 -1.75 -1.75", "C -0.76 1.81 -1.81", "C -0.76 -1.81 1.81", "C 0.13 0.86 2.67", "C 0.13 -2.67 -0.86", "C 0.13 -0.86 -2.67", "C 0.13 2.67 0.86", "C 2.82 0.00 0.00", "C -2.61 0.00 -1.82", "C -2.61 1.82 0.00", "C -2.61 0.00 1.82", "C -2.61 -1.82 0.00", "C -1.66 0.89 -2.68", "C -1.66 -2.68 0.89", "C -1.66 -0.89 2.68", "C -1.66 2.68 -0.89", "C 1.97 -0.91 2.72", "C 1.97 -2.72 0.91", "C 1.97 0.91 -2.72", "C 1.97 2.72 -0.91", "C -0.76 -0.01 3.56", "C -0.76 3.56 -0.01", "C -0.76 -3.56 0.01", "C -0.76 0.01 -3.56", "C -3.48 0.90 -0.90", "C -3.48 -0.90 0.90", "C 2.81 -1.78 -1.78", "C 2.81 1.78 1.78", "C 2.84 -1.80 1.80", "C 2.84 1.80 -1.80", "C 0.14 -2.71 2.71", "C 0.14 2.71 -2.71", "C 3.71 -0.89 0.89", "C 3.71 0.89 -0.89", "C 1.02 -3.55 -1.77", "C 1.02 1.77 3.55", "C 1.02 3.55 1.77", "C 1.02 -1.77 -3.55", "C -1.65 -2.66 -2.66", "C -1.65 2.66 2.66", "C 1.04 -1.79 3.59", "C 1.04 -3.59 1.79", "C 1.04 1.79 -3.59", "C 1.04 3.59 -1.79", "C 1.91 -2.66 -2.66", "C 1.91 2.66 2.66", "C -4.35 0.00 0.00", "C -3.47 0.89 2.70", "C -3.47 2.70 0.89", "C -3.47 -2.70 -0.89", "C -3.47 -0.89 -2.70"]}, "notes_on_the_results": {"doubts": ["The path was chosen, and its forms were relaxed, as closed shells. Only its highest hops were then relaxed with spin polarisation, so another path could be lower.", "At the saddle of hop 2 the triplet is lower still, by 0.04 eV, so the defect may change its spin there."]}, "warnings_in_any_run_including_those_set_aside": {"cutoff_below_recommended": "The cutoff of 420 eV is below the recommended 500 eV.", "neb_end_point": "The last end point is at least 0.110 eV higher than another geometry on the same side of the energy maximum, so the barrier from this end point is underestimated.", "lost_moment": "An atom or the cell lost its initial magnetic moment.", "changed_spin": "The magnetic moment of an atom or the cell changed by 0.3 Bohr magnetons between two SCF runs.", "changed_order": "The magnetic order differs from the initial order or from that of an earlier SCF run.", "neb_electronic_states": "The barrier may be based on energies from two different electronic states.", "excitonic_instability": "This calculation may have missed a lower-energy state that has a band gap or unpaired electrons.", "gap_may_close": "The band gap may be spurious or overestimated because this calculation uses exact exchange with too few k-points."}, "run_times": ["a first look at one charge, with several r²SCAN relaxations side by side, in our DFT code (129 atoms): 63 s on 16 vCPUs (AMD EPYC).", "a stretch of the search, which is many r²SCAN relaxations and elastic bands, in our DFT code, 7 runs (129 to 433 atoms): 481 to 9,746 s each on 16 vCPUs (AMD EPYC).", "r²SCAN single point, in our DFT code, 6 runs (129 atoms): 9 to 15 s each on 16 vCPUs (AMD EPYC).", "r²SCAN single point, at the higher cutoff and on the finer mesh, in our DFT code, 5 runs (433 atoms): 65 to 118 s each on 16 vCPUs (AMD EPYC).", "relaxations in r²SCAN and then in HSE06, in our DFT code, 3 runs (129 atoms): 52 to 149 s each on 16 vCPUs (AMD EPYC).", "elastic bands in r²SCAN and then in HSE06, with their ends' relaxations, in our DFT code, 2 runs (129 atoms): 500 to 540 s each on 16 vCPUs (AMD EPYC).", "HSE06 single point, in our DFT code, 2 runs (129 atoms): 47 to 72 s each on 16 vCPUs (AMD EPYC).", "r²SCAN single points that test a closed shell against spin-polarised states, in our DFT code (433 atoms): 191 s on 16 vCPUs (AMD EPYC).", "r²SCAN elastic band with opposite spins free to part, with its single points, in our DFT code (433 atoms): 1,253 s on 16 vCPUs (Intel Xeon).", "r²SCAN and HSE06 single points that test a closed shell against spin-polarised states, in our DFT code, 2 runs (129 atoms): 115 to 146 s each on 16 vCPUs (AMD EPYC)."]}